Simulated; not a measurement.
{"step": "Si3H8* + F* → SiH3SiH2SiH2* + HF*", "covered_by": "F*, 18 in the cell, or 14.5 a nm²", "face": "tetragonal WSi₂(112)", "about": "Part of a network of reactions for the thermal atomic layer deposition of WSi2 on itself. The slab was cut from the crystal at rev-vdW-DF2's lattice (a = 3.226, c = 7.858 Å), and is 8.4 Å thick, with its lowest 57% of atoms held and Si outermost. In rev-vdW-DF2 it had the lowest surface energy of 19 endings of 9 low-index faces that aren't polar, each in its smallest cell, at chemical potentials midway between those of the film's equilibria with its two neighbouring solids. In rev-vdW-DF2's tests of this slab with Cl, CO and an adatom, a finer k-mesh than the energies' moved an energy of adsorption by up to 0.005 eV (0.3%), a wider cell (where the site was the same) by 0.04 eV (2.4%), and more held layers by 0.09 eV (5.5%), where the percentages are of those energies' mean size. Its outer atoms shift off their symmetric places, in patterns that lie within 0.02 eV a cell of one another. The film is taken to be this form of the crystal, though it may grow in another, or be amorphous.", "method": "Plane-wave PAW DFT in our DFT code. rev-vdW-DF2 made the structures and vibrations, from starts that learned potentials proposed, and r²SCAN+rVV10, optB88-vdW and RPBE are single points on those structures. optB88-vdW is close kin to rev-vdW-DF2, so their agreement shows little. RPBE has no dispersion, so it binds large fragments too weakly, to the slab and to each other. A star marks what is adsorbed. Energies are electronic, with no zero-point energy unless they say so. PET-MAD ran with D3 dispersion. The slab is W24Si60, with its lowest 48 atoms held, in a cell of 1.24 nm² by 27.5 Å, with a dipole correction. Its k-mesh is 2×2 shifted for structures and 3×3 for energies, which are extrapolated from a Gaussian smearing of 0.2 eV. Each energy had a search for lower electronic states. rev-vdW-DF2's also tested for a magnet, and the other methods have spin only where it found one. In a bond or a structure the slab's atoms are marked (s) and the layer's (l), and z is from the slab's highest atom under the layer alone. Atoms count as bonded within 1.22 times the sum of their covalent radii plus 0.1 Å, and hollows of different stacking aren't told apart. Wavenumbers are with the slab held still, so by the reduced mass the stretch of a bond to one of its atoms is too low, by up to about half where that atom is much the lighter. The layer is held still too, so the stretch of a heavy atom's bond to one of its light atoms can be several times too low. The layer's copies are spectators, and whatever the equation names is added to them. Every structure has that same count, which stay whole on the slab but are arranged anew, and its energy is taken against the layer alone, as its own search arranged it, which needn't be the lowest way. What is added can squeeze the spectators into the rest of a small cell, which can cost more than on a wide face at this coverage. Only a metal atom that is added, bare or in a complex, may bond to spectators, and not if one of its ligands is their like. Any other bond to one counts as another species, and so as another step. Whether such a layer would form, or last at a process's temperature, isn't tested here. Each reactant and product is at its lowest found, in a cell of its own with the whole layer. But Si3H8* was sought by landing the free molecule, so a lower form may lie behind a barrier. A path may pass through such a form, and the values still count from the given one.", "the_layer_alone_in_rev-vdW-DF2": {"copies_by_their_bonds": {"F to 1 Si": 12, "F to 1 Si and 1 W": 4, "F to 2 Si": 2}, "it_rebuilds_the_face": "It moves atoms of the slab by up to about 1.5 Å."}, "search": "The learned potential PET-MAD began 18 scans and 40 guesses with the bonds half made, tried tops in 112 further arrangements of the spectators, and refined the lowest. DFT tried 1 of its lowest paths, and a lower one may exist. Moves between sites, of the spectators too, are taken to be faster than the step.", "known_errors": ["Against 15 barriers of small molecules on Ru, Rh, Ir and NiAl, derived from measurements (three are those of functionals that match molecular beams, one of them RPBE), the mean absolute error was 0.41 eV (46% of the mean size) in rev-vdW-DF2, 0.50 (55%) in r²SCAN+rVV10, 0.35 (39%) in optB88-vdW and 0.16 (18%) in RPBE. On average rev-vdW-DF2 put the 7 from the gas 0.56 eV (77%) too low, the 5 splittings on the surface 0.29 eV (31%) too low and the 3 recombinations 0.28 eV (22%) too high. In rev-vdW-DF2, 29 differences between them of over 0.2 eV (0.87 on average) were 58% off, and 86% had the right sign. So rev-vdW-DF2 missed our pass mark (0.2 eV and 25%, with differences under 50% off and 85% right in sign). RPBE met it. Trends between faces are barely tested. No measured case had a halogen, a precursor or a large ligand, or was on Mo or a silicide.", "That check is of clean faces. Among spectators only two values were checked, water's binding among O on Ru and CO's barrier to burning among O on Rh (with 0.44 of a layer, against the measured 0.5), and the mean absolute error was 0.18 eV (20% of the mean size) in rev-vdW-DF2, 0.33 (37%) in r²SCAN+rVV10, 0.18 (21%) in optB88-vdW and 0.27 (30%) in RPBE. These are too few for a pass.", "A lower arrangement may exist. A fragment that is no step's reactant has seldom had such a start.", "Of 161 random states and tops on covered faces, a search twice as long from another seed found one lower by over 0.1 eV for 29 (18%), by 1.12 eV at most, and only a higher one for 25. It found one for 1 of the 2 that had none.", "In 14 random cases with no spin in the narrower cells, VASP's r²SCAN+rVV10 gave the saddles' heights over their two ends within 0.008 eV of this program's on average (1.0% of their mean size), and 0.04 eV at worst."], "outcome": "The top is a saddle that was converged on DFT's forces, with a negative curvature along its mode. DFT relaxations from its two sides gave the structures before and after it. Those could stop at 0.05 eV/Å, so either may be a shelf and no true minimum.", "top_above_the_reactants_eV": {"covered": {"r²SCAN+rVV10": 2.0, "optB88-vdW": 1.94, "RPBE": 2.12}, "clean": {"rev-vdW-DF2": 1.91, "r²SCAN+rVV10": 2.03, "optB88-vdW": 2.03, "RPBE": 2.1}}, "top_above_the_products_eV": {"covered": {"rev-vdW-DF2": 1.83, "r²SCAN+rVV10": 1.84, "optB88-vdW": 1.82, "RPBE": 1.97, "range": "0.15 eV, 8% of their mean size (0.02 eV without RPBE)"}, "clean": {"rev-vdW-DF2": 1.08, "r²SCAN+rVV10": 1.17, "optB88-vdW": 1.12, "RPBE": 1.31}}, "reaction_energy_eV": {"covered": {"r²SCAN+rVV10": 0.17, "optB88-vdW": 0.12, "RPBE": 0.15, "signs": "agree"}, "clean": {"rev-vdW-DF2": 0.82, "r²SCAN+rVV10": 0.86, "optB88-vdW": 0.91, "RPBE": 0.79}}, "rise_of_the_top_from_the_clean_face_eV": {"r²SCAN+rVV10": 1.37, "optB88-vdW": 1.38, "RPBE": 1.99, "signs": "agree"}, "rates": {"about": "By transition-state theory, at kT/h over the highest in free energy of the top and the two sides, with no tunnelling, diffusion or count of equivalent paths. Where two fragments meet, a constant is per site, and is to be multiplied by both coverages. The adsorbate's atoms vibrate harmonically on a rigid slab, with imaginary modes and those under 50 cm⁻¹ raised to that, which understates the entropy of what is loosely bound. They leave out the layer's own vibrations and the entropy of its arrangements.", "°C": [200, 300, 400], "forward": {"rev-vdW-DF2_zero_point_change_to_the_top_eV": -0.08, "rev-vdW-DF2_prefactor_over_the_top_at_300_°C_per_s": "5.2e+11", "log10_rate_constant_per_s": {"rev-vdW-DF2": [-8.0, -4.5, -2.1], "r²SCAN+rVV10": [-8.8, -5.2, -2.6], "optB88-vdW": [-8.1, -4.7, -2.2], "RPBE": [-10.0, -6.2, -3.5], "range": [2.0, 1.7, 1.4], "range_without_RPBE": [0.8, 0.7, 0.5]}}, "backward": {"rev-vdW-DF2_zero_point_change_to_the_top_eV": -0.12, "rev-vdW-DF2_prefactor_over_the_top_at_300_°C_per_s": "4.3e+11", "log10_rate_constant_per_s": {"rev-vdW-DF2": [-6.5, -3.4, -1.2], "r²SCAN+rVV10": [-6.6, -3.5, -1.3], "optB88-vdW": [-6.5, -3.3, -1.1], "RPBE": [-8.0, -4.6, -2.2], "range": [1.5, 1.3, 1.1], "range_without_RPBE": [0.1, 0.2, 0.2]}}}, "in_rev-vdW-DF2": {"apart": {"Si3H8*": "it lies clear of the slab", "F*": "F to 1 Si", "HF*": "no bond to the slab", "SiH3SiH2SiH2*": "Si to 1 Si"}, "along_the_path": {"before": {"eV_against_the_top_on_the_structures_mesh": -1.49, "parting_Si8–H9_Å": 1.59, "forming_H9–F12_Å": 2.75, "bonded": "H to 1 Si; F to 1 Si"}, "top": {"eV_against_the_top_on_the_structures_mesh": 0.0, "parting_Si8–H9_Å": 1.86, "forming_H9–F12_Å": 1.24, "bonded": "Si to 1 Si; F to 1 Si"}, "after": {"eV_against_the_top_on_the_structures_mesh": -1.11, "parting_Si8–H9_Å": 3.27, "forming_H9–F12_Å": 0.95, "bonded": "Si to 1 Si"}}, "at_the_top": {"bonds_to_the_slab_Å": {"Si8–Si(s)": [2.59], "F12–Si(s)": [1.85]}, "own_bonds_Å": {"Si1–H2": 1.49, "Si1–H3": 1.49, "Si1–H4": 1.49, "Si1–Si5": 2.35, "Si5–H6": 1.5, "Si5–H7": 1.49, "Si5–Si8": 2.37, "Si8–H9": 1.86, "Si8–H10": 1.49, "Si8–H11": 1.5, "H9–F12": 1.24}, "bader_charge_e": -0.16, "bader_charges_e": {"Si1": 2.09, "Si5": 1.4, "Si8": 1.18, "F12": -0.75}, "work_function_eV": {"the_layer_alone": 6.62, "with_it": 5.37}, "wavenumbers_cm-1": "956i 37 50 66 89 95 134 144 216 234 282 352 382 403 434 445 498 524 603 619 668 700 842 872 883 906 911 923 1098 2133 2136 2154 2166 2168 2195 2200", "to_the_nearest_spectators_Å": ["F12–F(l) 2.41", "H7–F(l) 2.76", "F12–F(l) 2.81"]}}, "notes_on_the_results": {"doubts": ["Si3H8*, with the layer, moves an atom of the slab by about 1.49 Å, so it doesn't simply lie on the face as that was cut.", "F*, with the layer, moves an atom of the slab by about 1.77 Å, so it doesn't simply lie on the face as that was cut.", "HF*, with the layer, moves an atom of the slab by about 1.79 Å, so it doesn't simply lie on the face as that was cut.", "SiH3SiH2SiH2*, with the layer, moves an atom of the slab by about 1.39 Å, so it doesn't simply lie on the face as that was cut.", "The top, with the layer, moves an atom of the slab by about 1.41 Å, so it doesn't simply lie on the face as that was cut."]}, "run_times": ["a search for a fragment's layers with the learned potential PET-MAD (113 atoms): 4,293 s on 16 vCPUs (AMD EPYC).", "anneals by molecular dynamics, and relaxations with a learned potential, and not DFT (102 atoms): 101 s on one shared H100.", "relaxations with a learned potential, and not DFT (102 atoms): 2 s on one shared H100.", "rev-vdW-DF2 relaxation of a slab in our DFT code, 5 runs (102 atoms): 96 to 160 s each on 16 vCPUs (AMD EPYC).", "rev-vdW-DF2 single point on a slab in our DFT code, with a search for lower electronic states, 6 runs (102 to 114 atoms): 28 to 399 s each on 16 vCPUs (AMD EPYC, Intel Xeon).", "a search for a fragment's poses with the learned potential PET-MAD (95 atoms): 637 s on 16 vCPUs (AMD EPYC).", "a search for a step's saddles with the learned potential PET-MAD, 2 runs (96 to 114 atoms): 2,009 to 6,445 s each on 16 vCPUs (AMD EPYC, Intel Xeon).", "a search for a fragment's poses among spectators with the learned potential PET-MAD (113 atoms): 1,012 s on 16 vCPUs (AMD EPYC).", "rev-vdW-DF2 search for a saddle and its ends in our DFT code, with the learned potential PET-MAD choosing the steps (114 atoms): 1,326 s on 16 vCPUs (Intel Xeon).", "r²SCAN+rVV10 single point on a slab in our DFT code, with a search for lower electronic states, 3 runs (102 to 114 atoms): 134 to 256 s each on 16 vCPUs (AMD EPYC, Intel Xeon).", "optB88-vdW single point on a slab in our DFT code, with a search for lower electronic states, 3 runs (102 to 114 atoms): 49 to 78 s each on 16 vCPUs (AMD EPYC, Intel Xeon).", "RPBE single point on a slab in our DFT code, with a search for lower electronic states, 3 runs (102 to 114 atoms): 36 to 133 s each on 16 vCPUs (AMD EPYC, Intel Xeon).", "rev-vdW-DF2 force constants of an adsorbate by finite differences in our DFT code, 2 runs (114 atoms): 408 to 461 s each on 16 vCPUs (AMD EPYC)."]}